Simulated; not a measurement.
{"material": "amorphous Hf₈₈La₁₂ oxide", "nominal_atomic_percent": {"Hf": 29.93, "La": 4.08, "O": 65.99}, "how_its_cells_were_made": "The learned potential PET-MAD-S 1.6 cooled 6 melts of about 100 atoms (starting temperature 4400 to 4500 K) at 96 to 99 K/ps, with its pressure corrected to DFT's, to 45% of their starting temperature, and then to 300 K in a few ps. VASP, in r²SCAN+rVV10 without spin, then relaxed each glass's atoms and volume at 0 K. Springs kept the hot anions from pairing. So fast a quench leaves more disorder than a real glass has, and the composition may really crystallise or unmix.", "cell": "Number 5 of 6. One cell's values scatter about the glass's.", "atoms_in_the_cell": {"Hf": 30, "La": 4, "O": 66}, "structure": {"method": "A learned potential's quench, last relaxed in r²SCAN+rVV10 by our DFT code.", "cubic_cell_side_angstrom": 10.864, "positions_angstrom": {"Hf": [[8.5, 9.63, 2.25], [1.07, 8.51, 6.36], [2.6, 10.68, 3.4], [2.79, 3.01, 4.62], [7.96, 6.15, 2.41], [9.54, 3.88, 10.69], [0.47, 8.01, 3.15], [10.7, 0.37, 5.18], [8.97, 2.78, 7.29], [6.46, 0.18, 7.42], [4.12, 8.76, 1.39], [9.1, 9.32, 8.26], [7.03, 0.87, 0.22], [8.25, 8.58, 5.11], [2.14, 7.97, 9.22], [9.48, 6.19, 8.27], [1.37, 5.8, 0.57], [6.1, 2.93, 5.57], [6.42, 3.44, 9.25], [3.09, 0.59, 6.67], [0.96, 2.35, 1.62], [4.51, 3.37, 1.84], [5.14, 8.84, 4.61], [0.96, 10.01, 0.5], [7.04, 8.41, 10.44], [5.9, 0.72, 3.3], [4.39, 5.69, 10.24], [0.44, 0.86, 8.66], [5.22, 5.9, 4.02], [8.59, 2.65, 3.26]], "La": [[3.68, 0.88, 10.2], [1.4, 4.09, 8.15], [6.02, 6.72, 7.2], [0.0, 4.88, 4.59]], "O": [[0.9, 1.1, 10.69], [4.5, 10.81, 7.86], [1.0, 0.45, 2.33], [10.1, 4.63, 6.97], [2.26, 1.77, 8.3], [3.72, 7.72, 10.58], [4.71, 7.58, 2.93], [1.0, 9.62, 4.5], [5.94, 1.37, 9.44], [6.42, 2.74, 3.52], [8.22, 2.89, 5.42], [6.18, 5.28, 2.35], [10.28, 2.67, 9.02], [8.49, 0.53, 7.78], [5.95, 4.89, 5.69], [9.76, 2.74, 1.54], [0.65, 7.09, 5.01], [4.5, 7.17, 5.51], [7.77, 0.83, 2.28], [6.87, 9.6, 3.62], [8.84, 4.63, 3.43], [5.99, 6.86, 9.77], [6.51, 9.18, 6.19], [1.24, 10.53, 7.01], [10.21, 1.96, 4.06], [4.11, 2.35, 6.11], [2.7, 8.03, 7.33], [5.33, 3.95, 0.05], [1.42, 3.47, 3.22], [5.03, 4.75, 8.51], [8.43, 7.34, 6.86], [0.16, 7.66, 8.01], [10.58, 1.7, 6.76], [1.01, 7.81, 0.05], [2.49, 5.81, 9.43], [3.57, 10.01, 5.26], [9.21, 10.25, 4.14], [6.92, 7.08, 4.43], [6.15, 0.79, 5.36], [9.86, 9.44, 6.36], [5.6, 9.78, 0.32], [10.68, 5.46, 9.66], [1.85, 4.18, 5.92], [2.95, 2.54, 0.97], [1.86, 1.17, 4.93], [0.75, 3.93, 0.32], [6.8, 2.48, 7.44], [3.28, 5.28, 1.09], [0.6, 6.17, 2.38], [8.67, 5.38, 0.75], [8.13, 4.51, 8.71], [7.04, 9.5, 8.68], [2.95, 10.42, 1.06], [3.9, 1.63, 3.37], [4.06, 4.27, 3.68], [2.13, 9.93, 9.55], [9.21, 7.68, 3.48], [10.4, 9.23, 1.76], [8.24, 10.15, 0.25], [7.85, 2.63, 10.58], [4.55, 10.09, 2.99], [10.42, 10.1, 9.48], [5.48, 1.54, 1.32], [2.26, 8.67, 2.5], [7.51, 7.95, 1.48], [8.71, 7.68, 9.48]]}}, "density": {"method": "The volume that VASP's r²SCAN+rVV10 gave after the learned potential's quench.", "known_error": "It was 4% from the measured density (root mean square) in 45 oxide glasses and dense films.", "g_per_cm3": 9.02}, "thermal_conductivity": {"method": "Calculated by the harmonic theory of Allen and Feldman, in r²SCAN+rVV10 without spin, by our plane-wave PAW DFT code. That relaxed the cell's atoms again at its volume, to 0.003 eV/Å, and found its force constants by perturbation theory, at 500 eV and Γ. They were interpolated to 4×4×4 wavevectors, with the long-ranged forces of the Born charges. A mode's diffusivity sums its couplings to the others by the heat flux, and we gave that sum's delta function a Gaussian's standard deviation of 1.1 meV, which is four spacings of the lower half of the modes. The modes have Bose–Einstein statistics, and the structure is frozen at every temperature. Anharmonicity, the long free paths of sound waves, any electrons' heat and a film's interfaces are left out.", "known_error": "It usually reads low, and it failed its check on films. For about 55 bulk oxide glasses at room temperature, it gave a median 0.8 of the measured value, and 0.65 to 1.1 for eight in ten. About a quarter of those were measured as diffusivities, which we multiplied by our own heat capacities. For 19 oxide and nitride films the median was 0.8 too, but that range was 0.5 to 1.6, and it predicted the changes between one laboratory's films no better than assuming none. In–Zn and In–Ga–Zn oxides read 0.45 to 0.75, and no oxide of Hf or Zr could be checked. Other temperatures are nearly unchecked, and the cold values can be much lower still, as Si₃N₄'s was at 100 K.", "at_300_k_w_per_m_k": 0.811, "along_x_y_and_z_at_300_k_w_per_m_k": [0.779, 0.832, 0.821], "by_temperature_w_per_m_k": {"100 K": 0.399, "150 K": 0.55, "200 K": 0.665, "250 K": 0.75, "300 K": 0.811, "400 K": 0.887, "500 K": 0.929, "600 K": 0.954}}, "dielectric_response": {"method": "Perturbation theory in r²SCAN+rVV10 by our DFT code, on a shifted 2×2×2 mesh, with the ions' part from the harmonic modes at Γ. One soft mode can dominate that part in a cell.", "known_error": "These weren't themselves checked against measurements. In 356 oxide cells both constants were a median 2% above those of a method in VASP, whose static constant erred by about 25% against measured oxides. That one was 1.6 to 1.8 times too high for five of nine films with much La or Zr, and only 0.4 to 0.6 of the four highest measured constants, those of Nb₂O₅, SrTa₂O₆, LaLuO₃ and a bismuth borate.", "electronic_dielectric_constant": 4.34, "static_dielectric_constant": 22.3, "mean_born_charges_e": {"Hf": 4.99, "La": 4.27, "O": -2.53}}, "run_times": ["r²SCAN+rVV10 relaxation, perturbation theory with a field and Allen–Feldman sums in our DFT code (100 atoms): 1,056 s on 16 vCPUs (AMD EPYC)."]}